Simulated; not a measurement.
{"formula": "V6Mn5Ru", "space_group": "Immm", "property": "orbital make-up of the electronic states", "method": {"name": "r²SCAN, with Löwdin's projections of the states", "program": "our DFT code", "known_error": "In our tests on 61 crystals, our DFT code and VASP agreed within 0.05 eV on a centre and 1 point on a share nine times in ten, but another choice of orbitals often changes a share by 10 to 60% of itself, and typically moves a centre by 0.1 eV, or by 0.3 for an early metal's d and 0.7 for a metal's p."}, "notes": ["Our DFT code projects the states on free atoms' orbitals, made orthogonal by Löwdin's method, and our own script averages over energy, so counts and shares are approximate.", "A shell's centre is the mean energy of the middle 80% of its filled states, over all its element's atoms, and its marks are the means around their 10% and 90% points. Its count includes its share of the bonds, so a formally empty shell has one too.", "Energies are from the Fermi level, and states are counted down to −12 eV, or −17 for V 3d. A shell may have gaps between its marks, so its centre is a mean and needn't be a level. Weight in a distant band can pull a mark far out, and the centre too.", "Densities of states are of both spins, and are converged to about 5%, except beside narrow peaks and in dips. Those at the Fermi level are averaged over about 0.1 eV, so beside a steep edge they take in its tail.", "The rest of the states lies in shells that aren't named, such as most elements' outer s, or in no orbital, as between the atoms. Most metals' empty p shells aren't projected on, so their neighbours' counts and shares take in part of that weight.", "The remaining notes are on the crystal's structure and ground state.", "r²SCAN can give a metal moments that are too large, or that the real one lacks, and can choose the wrong order.", "r²SCAN's large moments on V made several metals' volumes over 5% too large in our tests."], "caution": "The crystal's structure or ground state is in some doubt; see the notes after the results.", "values": {"filled_shells": {"V 3d": {"electrons_per_atom": 3.9, "centre_eV": -2.11, "lower_mark_eV": -4.0, "upper_mark_eV": -0.6}, "Mn 3d": {"electrons_per_atom": 5.8, "centre_eV": -2.61, "lower_mark_eV": -3.9, "upper_mark_eV": -1.2}, "Ru 4d": {"electrons_per_atom": 7.3, "centre_eV": -3.46, "lower_mark_eV": -4.6, "upper_mark_eV": -1.9}}, "states_at_the_fermi_level_per_eV_per_atom": 0.5, "mean_states_per_eV_per_atom_in_ranges_from_the_fermi_level": {"−1.5 to 0 eV": 0.88, "−0.3 to 0 eV": 0.55, "0 to 0.3 eV": 0.45, "0 to 1.5 eV": 0.94}, "shares_at_the_fermi_level_percent": {"V 3d": 45, "Mn 3d": 28, "Ru 4d": 4, "the rest": 23}, "states_at_the_fermi_level_per_eV_per_atom_of_its_element": {"V 3d": 0.45, "Mn 3d": 0.34, "Ru 4d": 0.26}}, "structure": {"cell": {"a": 4.232, "b": 5.979, "c": 12.696}, "sites": [["V", "4g", 0, 0.249, 0], ["V", "8l", 0, 0.2503, 0.3334], ["Mn", "2b", 0, 0.5, 0.5], ["Mn", "4i", 0, 0, 0.1668], ["Mn", "4j", 0.5, 0, 0.3324], ["Ru", "2c", 0.5, 0.5, 0]], "relaxed_in": "r²SCAN", "starting_structure": "a calculated one from the Alexandria database"}, "ground_state": {"method": "r²SCAN", "program": "our DFT code", "energy_above_hull_meV_per_atom": 2, "magnetic_order": "ferrimagnetic"}, "notes_on_the_results": {"notes": ["Within 1.5 eV of the Fermi level the density of states, per eV and atom and averaged over about 0.1 eV, is highest (1.59) at +1.40 eV. Within 1.5 eV of the Fermi level it is lowest (0.43) at −0.40 eV.", "The remaining notes are on the crystal's structure and ground state.", "The ground state leaves out spin–orbit coupling, which is strong on Ru, and can change or remove the moments, and with them the order and any gap."]}, "run_times": {"this_property": ["Our DFT code, r²SCAN single point with density of states (12 atoms, 9×9×9 k-mesh, 16×16×16 k-mesh for the density of states, spin-polarised): 2.6 min on 16 vCPUs (AMD EPYC)."]}}